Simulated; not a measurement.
{"material": "LaSe on β-Ga₂O₃(100)", "family": "contacts to zinc oxide and gallium oxide", "design": {"semiconductor": "beta-Ga2O3", "face": "(100)", "contact": "LaSe"}, "name": "LaSe on β-Ga₂O₃(100)", "semiconductor": "beta-Ga2O3", "semiconductor_face": "(100)", "contact": "LaSe", "contact_structure": "relaxed from COD 1539378", "contact_space_group": "Fm-3m", "spin": "none, so any magnetic order is left out", "terminating_element": null, "segregated_element": null, "method": "Periodic cells of alternating semiconductor and contact, each with two interfaces and its own orientation of the contact, which takes the strain. The learned potential PET-MAD chose each cell's endings and arrangement. The DFT code then relaxed all but the semiconductor's middle in r²SCAN (PAW, 480 eV). A barrier joins r²SCAN's Fermi level to the bulk's HSE06 band edges through the electrostatic potential in that middle. It and the interface energy are means of the cell's two interfaces. The interface energy is against the bulk semiconductor and the strained contact, whose strain energy is the learned potential's, at the chemical potentials given, which are in the middle of any range that is left free, and against the pure element for any added atoms. That with no reservoir has each cell at the potentials that favour it least, of those that the two crystals allow. A relaxation has settled once its forces are under 0.12 eV/Å and the next step promises under 0.03 eV, or once they are under 0.35 eV/Å and two steps have gained under 0.03 eV.", "check_against_measurements": {"summary": "This method failed its comparison with measurements on such contacts. Against published electron barriers of 28 contacts on ZnO and β-Ga₂O₃, it was 0.57 eV off (root mean square), and 0.28 eV too low on average. The difference between two contacts was 0.75 eV off, which is worse than the 0.25 eV of predicting none, as it makes barriers vary with the metal far more than measured ones do. Compounds and interface energies are unchecked. That comparison came before the search was made to favour stoichiometric faces, and a rerun of most of its cases was still worse than predicting none. The calculated gaps of ZnO and β-Ga₂O₃ are only 2.50 and 4.19 eV, against a measured 3.35 (as quoted in Allen's thesis, University of Canterbury, 2008) and 4.88 (as quoted by Mock et al., Physical Review B 96, 245205, 2017), so hole barriers are probably too low. So these values are this method's, and aren't known to be a real contact's.", "properties": {}}, "notes": ["every interface is clean and at 0 K; the search lets the outer 3 to 4 Å of each crystal mix, which for a reactive metal can take up most or all of the contact, as that may be only 11 Å thick", "the search is short and can miss the lowest arrangement, and the barriers have no image lowering or band bending", "the k-mesh is shifted to leave out the zone's centre, so states at a band's very edge aren't sampled; a negative barrier means that the Fermi level lies in the band, and its size is rough", "in choosing the cells, any more or less O than a stoichiometric face has was priced at whichever end of the semiconductor's range of chemical potentials favours it least"], "caution": "Some of these results are doubtful; see the notes after them.", "electron_barrier_eV": 0.55, "hole_barrier_eV": 3.63, "hse06_band_gap_eV": 4.19, "interface_energy_J_per_m2": -2.26, "interface_energy_with_no_reservoir_J_per_m2": -1.08, "values_are": "means over the cells", "cells_without_a_result": 0, "barrier_standard_error_eV": 0.27, "barrier_standard_error_is": "from the 0.27 eV by which such a contact's cells usually scatter", "chemical_potentials_against_the_elements_eV": {"Ga": -2.61, "O": -1.74, "La": -2.26, "Se": -2.26}, "cells": [{"contact_face": "(100)", "contact_strains_percent": [-0.5, -4.9], "area_angstrom2": 35.3, "formula": "Ga30La10O48Se10", "electron_barrier_eV": 0.55, "hole_barrier_eV": 3.63, "interface_energy_J_per_m2": -2.26, "k_mesh": [6, 4, 1], "largest_force_eV_per_angstrom": 0.065, "relaxation_settled": true, "thickest_mixed_layer_angstrom": 0.0, "contact_atoms": 20, "contact_atoms_over_3.6_angstrom_from_the_semiconductors": 12, "structure_from_the_learned_potential": {"lattice_angstrom": [[0.0, 5.808, 0.0], [-6.077, 0.0, 0.0], [-1.567, 1.409, 39.877]], "species": ["Se", "Se", "La", "La", "O", "O", "O", "O", "Ga", "Ga", "Ga", "O", "O", "O", "O", "Ga", "Ga", "Ga", "Ga", "O", "O", "O", "O", "O", "O", "O", "O", "Ga", "Ga", "Ga", "Ga", "O", "O", "O", "O", "Ga", "Ga", "Ga", "Ga", "O", "O", "O", "O", "O", "O", "O", "O", "Ga", "Ga", "Ga", "Ga", "O", "O", "O", "O", "Ga", "Ga", "Ga", "Ga", "O", "O", "O", "O", "O", "O", "O", "O", "Ga", "Ga", "Ga", "Ga", "O", "O", "O", "O", "Ga", "Ga", "Ga", "O", "O", "O", "O", "La", "La", "Se", "Se", "La", "La", "Se", "Se", "La", "La", "Se", "Se", "La", "La", "Se", "Se"], "cartesian_positions_angstrom": [[-6.064, 2.926, -13.867], [-3.042, 0.014, -13.795], [-6.073, 0.023, -12.866], [-3.038, 2.925, -11.974], [-4.767, 1.465, -11.182], [-1.307, 1.467, -11.182], [-1.308, 4.38, -11.163], [-4.765, 4.377, -11.16], [0.0, 2.92, -10.738], [-4.57, 0.024, -9.975], [-1.503, 0.026, -9.976], [-3.036, 0.039, -9.032], [-3.038, 2.888, -9.023], [-6.075, 0.062, -8.952], [-0.0, 2.903, -8.892], [-4.49, 2.915, -7.896], [-1.586, 2.916, -7.896], [-3.038, 5.746, -7.022], [-0.0, 5.726, -7.012], [-1.53, 4.53, -7.017], [-4.545, 4.53, -7.018], [-4.547, 1.336, -6.899], [-1.529, 1.337, -6.899], [-3.038, 0.152, -5.055], [0.001, 0.15, -5.061], [-3.038, 2.77, -4.931], [0.0, 2.77, -4.931], [-1.519, 1.561, -4.864], [-4.557, 1.561, -4.864], [-3.038, 4.38, -4.054], [0.0, 4.38, -4.054], [-1.519, 4.423, -3.02], [-4.557, 4.423, -3.02], [-1.519, 1.426, -2.931], [-4.557, 1.426, -2.931], [0.0, 1.469, -1.897], [-3.038, 1.469, -1.897], [-1.519, 4.288, -1.087], [-4.557, 4.288, -1.087], [0.0, 3.079, -1.02], [-3.038, 3.079, -1.02], [0.0, 5.69, -0.913], [-3.038, 5.69, -0.913], [-1.519, 4.504, 0.913], [-4.557, 4.504, 0.913], [-1.519, 1.308, 1.02], [-4.557, 1.308, 1.02], [0.0, 0.099, 1.087], [-3.038, 0.099, 1.087], [-1.519, 2.918, 1.897], [-4.557, 2.918, 1.897], [0.0, 2.961, 2.931], [-3.038, 2.961, 2.931], [0.0, 5.772, 3.02], [-3.038, 5.772, 3.02], [-4.557, 0.006, 4.054], [-1.519, 0.006, 4.054], [0.0, 2.826, 4.864], [-3.038, 2.826, 4.864], [-4.557, 1.616, 4.931], [-1.519, 1.616, 4.931], [-4.557, 4.236, 5.061], [-1.519, 4.235, 5.054], [-3.028, 3.049, 6.9], [-0.011, 3.049, 6.9], [-0.013, 5.663, 7.019], [-3.027, 5.663, 7.019], [-4.559, 4.468, 7.011], [-1.521, 4.448, 7.02], [-0.066, 1.47, 7.896], [-2.969, 1.47, 7.896], [-4.556, 1.48, 8.89], [-4.558, 4.322, 8.952], [-1.518, 1.495, 9.024], [-1.52, 4.348, 9.03], [-3.052, 4.365, 9.976], [-6.063, 4.365, 9.976], [-4.557, 1.469, 10.735], [-5.865, 5.819, 11.162], [-3.248, 5.818, 11.163], [-5.866, 2.922, 11.181], [-3.248, 2.92, 11.179], [-1.518, 1.466, 11.971], [-4.553, 4.368, 12.865], [-1.519, 4.38, 13.796], [-4.554, 1.461, 13.868], [-1.51, 4.333, 16.657], [-4.547, 1.425, 16.73], [-4.547, 4.331, 16.81], [-1.51, 1.43, 16.954], [-1.508, 1.426, 19.988], [-4.544, 4.329, 19.889], [-4.547, 1.426, 19.965], [-1.507, 4.33, 19.924], [-1.501, 4.329, 23.15], [-4.549, 1.425, 23.225], [-4.544, 4.329, 22.924], [-1.513, 1.425, 23.07]]}, "structure_relaxed_in_r2scan": {"lattice_angstrom": [[0.0, 5.808, 0.0], [-6.077, 0.0, 0.0], [-1.518, 1.41, 39.623]], "species": ["Se", "Se", "La", "La", "O", "O", "O", "O", "Ga", "Ga", "Ga", "O", "O", "O", "O", "Ga", "Ga", "Ga", "Ga", "O", "O", "O", "O", "O", "O", "O", "O", "Ga", "Ga", "Ga", "Ga", "O", "O", "O", "O", "Ga", "Ga", "Ga", "Ga", "O", "O", "O", "O", "O", "O", "O", "O", "Ga", "Ga", "Ga", "Ga", "O", "O", "O", "O", "Ga", "Ga", "Ga", "Ga", "O", "O", "O", "O", "O", "O", "O", "O", "Ga", "Ga", "Ga", "Ga", "O", "O", "O", "O", "Ga", "Ga", "Ga", "O", "O", "O", "O", "La", "La", "Se", "Se", "La", "La", "Se", "Se", "La", "La", "Se", "Se", "La", "La", "Se", "Se"], "cartesian_positions_angstrom": [[-6.076, 2.935, -13.806], [-3.038, 0.026, -13.713], [-6.077, 0.03, -12.895], [-3.039, 2.933, -12.088], [-4.76, 1.49, -11.153], [-1.319, 1.491, -11.152], [-1.32, 4.373, -11.137], [-4.759, 4.373, -11.138], [-0.001, 2.93, -10.737], [-4.567, 0.033, -9.983], [-1.511, 0.033, -9.983], [-3.04, 0.042, -9.009], [-3.038, 2.896, -8.958], [-6.077, 0.061, -8.945], [0.0, 2.912, -8.872], [-4.499, 2.928, -7.882], [-1.577, 2.928, -7.882], [-3.037, 5.748, -7.025], [0.001, 5.737, -7.017], [-1.524, 4.537, -6.975], [-4.55, 4.538, -6.975], [-4.551, 1.339, -6.873], [-1.524, 1.34, -6.873], [-3.038, 0.161, -5.028], [0.0, 0.16, -5.032], [-3.038, 2.77, -4.931], [0.0, 2.77, -4.931], [-1.519, 1.561, -4.864], [-4.557, 1.561, -4.864], [-3.038, 4.38, -4.054], [0.0, 4.38, -4.054], [-1.519, 4.423, -3.02], [-4.557, 4.423, -3.02], [-1.519, 1.426, -2.931], [-4.557, 1.426, -2.931], [0.0, 1.469, -1.897], [-3.038, 1.469, -1.897], [-1.519, 4.288, -1.087], [-4.557, 4.288, -1.087], [0.0, 3.079, -1.02], [-3.038, 3.079, -1.02], [0.0, 5.69, -0.913], [-3.038, 5.69, -0.913], [-1.519, 4.504, 0.913], [-4.557, 4.504, 0.913], [-1.519, 1.308, 1.02], [-4.557, 1.308, 1.02], [0.0, 0.099, 1.087], [-3.038, 0.099, 1.087], [-1.519, 2.918, 1.897], [-4.557, 2.918, 1.897], [0.0, 2.961, 2.931], [-3.038, 2.961, 2.931], [0.0, 5.772, 3.02], [-3.038, 5.772, 3.02], [-4.557, 0.006, 4.054], [-1.519, 0.006, 4.054], [0.0, 2.826, 4.864], [-3.038, 2.826, 4.864], [-4.557, 1.616, 4.931], [-1.519, 1.616, 4.931], [-4.558, 4.226, 5.032], [-1.519, 4.225, 5.03], [-3.034, 3.048, 6.876], [-0.007, 3.049, 6.876], [-0.006, 5.656, 6.978], [-3.034, 5.656, 6.978], [-4.558, 4.456, 7.02], [-1.52, 4.447, 7.028], [-0.058, 1.458, 7.882], [-2.981, 1.458, 7.883], [-4.558, 1.474, 8.874], [-4.557, 4.322, 8.951], [-1.519, 1.494, 8.956], [-1.518, 4.341, 9.014], [-3.046, 4.351, 9.987], [-6.067, 4.351, 9.987], [-4.557, 1.453, 10.738], [-5.876, 5.82, 11.143], [-3.238, 5.82, 11.143], [-5.874, 2.892, 11.158], [-3.239, 2.892, 11.158], [-1.518, 1.451, 12.099], [-4.557, 4.352, 12.9], [-1.518, 4.355, 13.726], [-4.556, 1.447, 13.819], [-1.517, 4.344, 16.683], [-4.555, 1.44, 16.765], [-4.555, 4.344, 16.625], [-1.517, 1.44, 16.778], [-1.517, 1.44, 19.84], [-4.555, 4.344, 19.813], [-4.555, 1.439, 19.853], [-1.516, 4.344, 19.792], [-1.517, 4.344, 22.881], [-4.555, 1.439, 22.965], [-4.555, 4.343, 22.875], [-1.517, 1.44, 23.034]]}}], "notes_on_the_results": {"notes": ["in cell 1 the two interfaces together hold much more O than the semiconductor's formula gives, as the search could add and remove atoms; a real contact with less O to draw on could have another barrier", "a negative interface energy may mean that the two crystals gain by reacting, or may come from where a free chemical potential was put in its range. The barrier is that of the arrangements found, and another search could give a different one", "the search could add or remove atoms at the chemical potentials given, as if from a reservoir, and the interface energy includes what that gained; had the two crystals been their only source, with pure elements left over, the same cells would give −1.08 J/m², or less if those elements reacted in turn", "the valence edge is the highest level on the k-mesh, without spin–orbit coupling, so the gap and the hole barrier may be a little over this method's converged values"]}, "run_times": ["structure search with the learned potential PET-MAD, 2 runs (98 to 144 atoms): 383 to 561 s each on 16 vCPUs (AMD EPYC).", "r²SCAN relaxation (98 atoms): 132 s on 16 vCPUs (Intel Xeon).", "r²SCAN single point (98 atoms): 470 s on 16 vCPUs (Intel Xeon)."]}